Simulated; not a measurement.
{"formula": "Cs13Nb2In6As10", "space_group": "P-1", "property": "effective masses", "method": {"name": "r²SCAN+rVV10 without spin–orbit coupling or phonons, as the bare bands' conductivity masses, averaged over each edge's carriers at 300 K", "program": "The DFT code and BoltzTraP2 26.3.1"}, "notes": ["A carrier's mass is the harmonic mean over directions.", "The distance to the next band is the least at one k-point, among the states within 0.1 eV of the edge.", "A density-of-states mass is that of one band with both spins which would hold as many carriers.", "Spin–orbit coupling on its heavy atoms can change the masses markedly.", "The moments are held in their order, which a real crystal may have lost at 300 K. Another order, even of nearly the same energy, can halve or double a heavy mass.", "Coordinates of k are in the reciprocal axes of the conventional cell.", "The remaining notes are on the crystal's structure and ground state.", "r²SCAN+rVV10 can choose the wrong magnetic order, or give one to a crystal that really has none."], "caution": "Some of these results are doubtful; see the notes after them.", "structure": {"cell": {"a": 9.609, "b": 9.543, "c": 13.946, "alpha": 84.17, "beta": 81.87, "gamma": 65.58}, "sites": [["Cs", "1a", 0, 0, 0], ["Cs", "2i", 0.0081, 0.6287, 0.6419], ["Cs", "2i", 0.1949, 0.5749, 0.9152], ["Cs", "2i", 0.2363, 0.1875, 0.5875], ["Cs", "2i", 0.3456, 0.0788, 0.8845], ["Cs", "2i", 0.4099, 0.3503, 0.1683], ["Cs", "2i", 0.4229, 0.7298, 0.5742], ["Nb", "2i", 0.129, 0.7601, 0.2262], ["In", "2i", 0.1204, 0.9491, 0.4134], ["In", "2i", 0.2269, 0.0666, 0.1715], ["In", "2i", 0.4798, 0.6957, 0.2935], ["As", "2i", 0.0053, 0.6285, 0.1587], ["As", "2i", 0.0492, 0.9605, 0.7448], ["As", "2i", 0.2224, 0.6335, 0.3859], ["As", "2i", 0.3788, 0.0157, 0.3409], ["As", "2i", 0.3584, 0.7568, 0.1113]], "relaxed_in": "r²SCAN+rVV10", "starting_structure": "a measured one from the Crystallography Open Database"}, "values": {"electron_mass_mₑ": 5.9, "electron_masses_by_direction_mₑ": {"at 3° from c": 3.6, "at 8° from a": 7.0, "at 6° from the normal to the ac plane": 11}, "electron_density_of_states_mass_mₑ": 3.7, "effective_density_of_conduction_states_at_300_K_per_cm3": 1.8e+20, "conduction_bottom_at": "zone-boundary point k = (0, 0, 0.5)", "distance_to_the_next_conduction_band_of_its_spin_eV": 0.17, "distance_to_the_conduction_bottom_of_the_other_spin_eV": 0.19, "hole_mass_mₑ": 8.6, "hole_masses_by_direction_mₑ": {"at 27° from the normal to the bc plane": 6.2, "at 11° from [1−11]": 7.1, "at 16° from b": 21}, "hole_density_of_states_mass_mₑ": 3.5, "effective_density_of_valence_states_at_300_K_per_cm3": 1.6e+20, "valence_top_at": "near k = (0.17, 0.25, 0.03)", "distance_to_the_next_valence_band_of_its_spin_eV": 0.93, "distance_to_the_valence_top_of_the_other_spin_eV": 0.98}, "ground_state": {"method": "r²SCAN+rVV10", "program": "dft", "energy_above_hull_meV_per_atom": 14, "magnetic_order": "ferromagnetic", "kind_of_order_is_decided_in_this_method": false}, "notes_on_the_results": {"notes": ["The remaining notes are on the crystal's structure and ground state.", "The magnetic order is undecided, since a rougher run with opposed spins, which are slight within the atomic spheres, ended near or below parallel spins and wasn't followed up.", "In r²SCAN+rVV10, a gap as narrow as this crystal's is often half the real one, or less."], "on_the_method": {"known_error": "We have no test on magnets or on bands as narrow as its electrons' and holes', whose masses depend strongly on the functional, and whose real carriers often hop as small polarons."}}, "run_times": {"this_property": ["r²SCAN+rVV10 single point with band energies, 5 runs (31 atoms, 48 k-points, spin-polarised): from 63 s (bands at 2 k-points) to 5.9 min (bands at 320 k-points) on 16 vCPUs (AMD EPYC), summing to 19 min.", "BoltzTraP2, band interpolation and Boltzmann transport (31 atoms, 11 bands, 230 irreducible k-points): 3 s on 4 vCPUs (AMD EPYC).", "Together these used 5.1 vCPU-hours."]}}